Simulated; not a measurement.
{"film": "amorphous In–Zn oxide (In:Zn = 1:2)", "defect": "none", "method": "Plane-wave PAW DFT in VASP 6.6.1, with the potentials In_d, Ga_d_GW, Zn, O and H, at 450 eV, in a periodic amorphous cell of about 72 metal atoms, made self-consistent at the one k-point (¼, ¼, ¼). Each run begins with a rough one in PBEsol, which in a charged cell gives a BRMIX warning, as it starts from neutral atoms. Every run is a single point at a structure that r²SCAN relaxed in our DFT code, in a cell that a learned potential had quenched. r²SCAN and LAK are meta-GGAs, and HSE06 is a screened hybrid. A shift is a core electron's binding energy, as XPS sees it, less its element's mean in the perfect cell. An initial-state shift has no hole, and is that of the depth of r²SCAN's 1s level, for the metals too. A shift with the hole comes from the cost in total energy of taking an electron from one atom's O 1s, In 3d, Ga 2p or Zn 2p shell and out of the cell, while the valence electrons relax, without spin, and the atoms and the other core electrons are held. That cost less the 1s level's depth is set against its mean over eight O, or two atoms of that metal, drawn at random from the perfect cell, and the difference is added to the initial-state shift. So a cell's drawn atoms of one element have the same mean shift in every method, and the methods' agreement on the metals is partly by construction. The crystals were relaxed in r²SCAN in VASP, and then run likewise. In, Ga and Zn count as bonded to O within 2.65, 2.35 and 2.5 Å, and to H within 2.45, 2.2 and 2.25, and H to O within 1.3.", "film's_making": "The film is modelled by 7 cubic, periodic and stoichiometric cells of 156 atoms, with no surface and no hydrogen of their own. A learned potential cooled each from a melt, at 10 K/ps from 1,900 to 700 K, at no pressure. 1 more of this film's cells was dropped for beginning to crystallise. r²SCAN relaxed the cells to zero pressure, though a cube keeps a shear stress of about 1 GPa, and aged them: it put a vacancy (neutral, and +2) or a proton at each O, or a hydride beside each metal atom, relaxed, undid that and relaxed again, and kept any form that was over 0.04 eV lower with no O–O or metal–metal bond. A wider search can still find lower ones. A sputtered or ALD film isn't made so, and its structure may differ.", "known_errors": "An initial-state shift can have the wrong sign beside a defect: in our first 450 or so defects, r²SCAN's hole added 0.4 to 1.0 eV at a hydroxyl, and took 0.3 to 1.0 eV from a metal with trapped electrons, 0.2 ± 0.1 from a hydride's metal and 0.1 ± 0.2 from an O beside a vacancy. Beside a charged defect that was alone, with no free carriers, the shifts would be roughly 0.2 eV higher for each positive charge and lower for each negative one, which can be 100% of them, and that isn't added. The few drawn atoms leave the zero of the shifts with a hole unsure by about 0.04 eV, or 8% of a shift of 0.5 eV. In five defects' cells, a cutoff of 600 eV or four k-points moved r²SCAN's shifts by at most 0.01 eV, or 2% of their mean size. Between gases, such shifts were within about 5% of those of PySCF with all electrons, though each metal had only two or three gases. No larger cell was tried, and no second code has repeated a film.", "lab_check": "Against hydroxyls' measured O 1s shifts in eight crystalline hydroxides and oxyhydroxides, r²SCAN's were 14% (0.16 eV) off on average, mostly too small, which passes our bar of 25%. LAK's and HSE06's were 12% off. In amorphous InGaZnO₄, ZnGa₂O₄ and ZnAl₂O₄, seven separations of O 1s from a metal's line, less the same in that metal's own oxide, were 92% (0.23 eV) off in r²SCAN, which misses that bar, though the sources themselves scatter by 0.1 to 0.3 eV. The shifts of metal–metal bonds in GaSe and InSe had the right sign and were 33% too small, but are too few for a test. No shift at a vacancy or a hydride was checked.", "series": "XPS shifts: perfect cells of amorphous In–Zn oxide (In:Zn = 1:2)", "cell": {"name": "cell 2", "atoms": "In24 Zn48 O84", "side_Å": 12.53, "film's_density_g/cm³": 6.17}, "atoms": [{"line": "In 3d of atom 7", "neighbours": "O at 2.08, 2.13, 2.14, 2.20 and 2.24 Å; nearest metal Zn at 2.88 Å", "initial-state_shift_in_r²SCAN_eV": 0.12, "shift_with_the_hole_eV": {"r²SCAN": 0.14, "LAK": 0.14, "HSE06": 0.13}}, {"line": "In 3d of atom 18", "neighbours": "O at 2.06, 2.08, 2.17, 2.20 and 2.23 Å; nearest metal Zn at 2.90 Å", "initial-state_shift_in_r²SCAN_eV": 0.23, "shift_with_the_hole_eV": {"r²SCAN": 0.22, "LAK": 0.21, "HSE06": 0.23}}, {"line": "Zn 2p of atom 56", "neighbours": "O at 1.90, 1.91 and 1.92 Å; nearest metal Zn at 2.92 Å", "initial-state_shift_in_r²SCAN_eV": 0.76, "shift_with_the_hole_eV": {"r²SCAN": 0.66, "LAK": 0.64, "HSE06": 0.69}}, {"line": "Zn 2p of atom 66", "neighbours": "O at 2.00, 2.05, 2.10, 2.19 and 2.24 Å; nearest metal Zn at 2.93 Å", "initial-state_shift_in_r²SCAN_eV": -0.22, "shift_with_the_hole_eV": {"r²SCAN": -0.12, "LAK": -0.1, "HSE06": -0.15}}, {"line": "O 1s of atom 89", "neighbours_(and_how_many_O_each_metal_has)": "Zn at 1.91 Å (4 O), Zn at 1.98 Å (5 O), In at 2.07 Å (6 O), Zn at 2.12 Å (5 O)", "initial-state_shift_in_r²SCAN_eV": -0.32, "shift_with_the_hole_eV": {"r²SCAN": -0.2, "LAK": -0.24, "HSE06": -0.25}}, {"line": "O 1s of atom 93", "neighbours_(and_how_many_O_each_metal_has)": "Zn at 1.91 Å (4 O), Zn at 1.94 Å (4 O), Zn at 1.97 Å (4 O), Zn at 2.01 Å (4 O)", "initial-state_shift_in_r²SCAN_eV": 0.12, "shift_with_the_hole_eV": {"r²SCAN": 0.28, "LAK": 0.23, "HSE06": 0.23}}, {"line": "O 1s of atom 101", "neighbours_(and_how_many_O_each_metal_has)": "Zn at 1.94 Å (4 O), Zn at 1.97 Å (4 O), Zn at 2.07 Å (4 O), In at 2.14 Å (6 O)", "initial-state_shift_in_r²SCAN_eV": 0.44, "shift_with_the_hole_eV": {"r²SCAN": 0.46, "LAK": 0.45, "HSE06": 0.44}}, {"line": "O 1s of atom 108", "neighbours_(and_how_many_O_each_metal_has)": "In at 2.11 Å (5 O), In at 2.14 Å (6 O), In at 2.14 Å (6 O), In at 2.27 Å (5 O)", "initial-state_shift_in_r²SCAN_eV": 0.14, "shift_with_the_hole_eV": {"r²SCAN": 0.14, "LAK": 0.16, "HSE06": 0.18}}, {"line": "O 1s of atom 109", "neighbours_(and_how_many_O_each_metal_has)": "In at 2.09 Å (5 O), In at 2.13 Å (6 O), In at 2.27 Å (6 O), Zn at 2.30 Å (5 O)", "initial-state_shift_in_r²SCAN_eV": 0.12, "shift_with_the_hole_eV": {"r²SCAN": -0.03, "LAK": -0.02, "HSE06": 0.0}}, {"line": "O 1s of atom 119", "neighbours_(and_how_many_O_each_metal_has)": "Zn at 1.96 Å (4 O), Zn at 1.99 Å (4 O), In at 2.20 Å (5 O), In at 2.26 Å (6 O)", "initial-state_shift_in_r²SCAN_eV": 0.25, "shift_with_the_hole_eV": {"r²SCAN": 0.18, "LAK": 0.18, "HSE06": 0.18}}, {"line": "O 1s of atom 120", "neighbours_(and_how_many_O_each_metal_has)": "Zn at 2.04 Å (4 O), In at 2.11 Å (5 O), In at 2.19 Å (5 O), In at 2.33 Å (6 O)", "initial-state_shift_in_r²SCAN_eV": 0.11, "shift_with_the_hole_eV": {"r²SCAN": 0.01, "LAK": 0.04, "HSE06": 0.02}}, {"line": "O 1s of atom 149", "neighbours_(and_how_many_O_each_metal_has)": "In at 2.06 Å (5 O), In at 2.08 Å (4 O), In at 2.09 Å (5 O)", "initial-state_shift_in_r²SCAN_eV": 0.17, "shift_with_the_hole_eV": {"r²SCAN": 0.18, "LAK": 0.23, "HSE06": 0.22}}], "initial-state_shifts_of_all_its_atoms_in_r²SCAN_eV": {"In": {"atoms": 24, "standard_deviation": 0.24, "least": -0.59, "most": 0.55, "mean_by_neighbours,_where_three_or_more_have_them": {"the 10 with 5 O": 0.03, "the 12 with 6 O": -0.07}}, "Zn": {"atoms": 48, "standard_deviation": 0.33, "least": -0.74, "most": 0.77, "mean_by_neighbours,_where_three_or_more_have_them": {"the 39 with 4 O": 0.01, "the 7 with 5 O": -0.29}}, "O": {"atoms": 84, "standard_deviation": 0.32, "least": -1.01, "most": 0.76, "mean_by_neighbours,_where_three_or_more_have_them": {"the 4 with In2Zn": -0.52, "the 25 with In2Zn2": 0.07, "the 8 with In3Zn": 0.06, "the 5 with InZn2": -0.24, "the 26 with InZn3": 0.07, "the 8 with Zn4": 0.08}}}, "mean_binding_energy_of_O_1s_less_a_metal_line's,_less_the_same_in_its_crystalline_oxide_eV": {"In 3d, against In₂O₃": {"r²SCAN": 0.04, "LAK": 0.02, "HSE06": 0.01}, "Zn 2p, against ZnO": {"r²SCAN": -0.48, "LAK": -0.5, "HSE06": -0.46}}, "mean_seconds_for_one_hole_on_16_vCPUs,_with_the_last_two_starting_from_r²SCAN's_orbitals": {"the start in PBEsol": 214, "r²SCAN": 377, "LAK": 458, "HSE06": 1985}, "run_times": ["r²SCAN ground state, with core levels and field gradients, in VASP (156 atoms): 508 s on 16 vCPUs (AMD EPYC).", "single points with a core hole in r²SCAN, then LAK, then HSE06, in VASP, 12 runs (156 atoms): 1,898 to 4,068 s each on 16 vCPUs (AMD EPYC, Intel Xeon).", "LAK ground state, with core levels and field gradients, in VASP (156 atoms): 753 s on 16 vCPUs (Intel Xeon).", "HSE06 ground state, with core levels and field gradients, in VASP (156 atoms): 3,750 s on 16 vCPUs (Intel Xeon)."]}